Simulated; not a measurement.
{"formula": "Ba3FeUS6", "space_group": "R-3c", "property": "relaxed structure and formation energy", "method": {"name": "r²SCAN+rVV10", "program": "dft", "known_error": "On compounds of Pa to Cm in our tests, with or without rVV10, it missed over 50 measured formation enthalpies by 0.07 to 0.08 eV per atom and 147 volumes by 2.2% on average."}, "notes": ["A learned potential took the relaxation's first steps, and DFT finished it. No distortion of lower symmetry was looked for, except any that an order of spins or orbitals brings, so the crystal may be unstable against one.", "The values with spin–orbit coupling rest on a further run, with no atom moved and the spins started along c. All the others leave it out. With Pa to Cm we haven't tested the coupling's effect on the formation energy against measurement, and it can differ much between functionals and between programs.", "The hull is built from a list of measured and predicted phases of these elements, in the same method. Most of those were relaxed by a learned potential and then loosely by DFT, which in a few left the potential's cell as it was.", "In our tests the cohesive energies of 22 transition metals missed by 0.4 eV per atom on average, and a compound carries its elements' errors in proportion.", "In our tests the cohesive energies of Th to Cm missed by up to 1 eV per atom.", "Our list of phases has no other structure of this formula, so none was compared.", "A partly filled 5f shell has several states in r²SCAN, and a calculation can end in one that is up to 0.1 eV per atom above the lowest, with another gap and another ranking of the magnetic orders.", "The moments on uranium are the spins alone, without the orbital moment, which opposes the spin and is usually as large or larger. The real moments on uranium, and their order, may be quite different, or they may vanish.", "Uranium has no stable isotope, so this crystal is radioactive.", "Its gap is called direct or indirect in the zone of the magnetic cell, which is twice as large as the crystal's primitive cell and folds its bands. r²SCAN puts the filled 5f levels of uranium too high and the empty ones too low, so the real gap may be much wider than r²SCAN's.", "r²SCAN+rVV10 can choose the wrong magnetic order, or give one to a crystal that really has none."], "caution": "Some of these results are doubtful; see the notes after them.", "values": {"formation_energy_eV_per_atom": -1.998, "energy_above_hull_meV_per_atom": 0, "cohesive_energy_eV_per_atom": 5.28, "band_gap_eV": 0.51, "gap_is_direct": true, "least_direct_gap_eV": 0.51, "density_g_per_cm3": 5.32, "volume_Å3_per_atom": 25.51, "magnetic_order": "antiferromagnetic", "kind_of_order_is_decided_in_this_method": false, "net_moment_μB_per_formula_unit": 0.0, "formation_energy_with_spin_orbit_eV_per_atom": -1.998, "band_gap_with_spin_orbit_eV": 0.43, "dimensions_of_bonding": 3, "is_polar": false, "nearest_neighbours_Å": {"Fe–S": 2.54, "U–S": 2.71, "Ba–S": 3.15}, "neighbours": {"Ba": "8 S at 3.15 to 3.32 Å", "Fe": "6 S at 2.54 Å and 2 U at 3.34 Å [FeS₆ octahedron]", "U": "6 S at 2.71 Å and 2 Fe at 3.34 Å [distorted US₆ trigonal prism]", "S": "1 Fe at 2.54 Å, 1 U at 2.71 Å and 4 Ba at 3.15 to 3.32 Å"}, "shortest_distances_of_other_pairs_Å": {"Ba–Fe": 3.94}, "lowest_mixture_of_other_formulas": [{"formula": "Ba2US4", "space_group": "Pbam", "share_of_atoms": 0.477, "formation_energy_eV_per_atom": -2.22, "structure_is_from": "Alexandria"}, {"formula": "BaFe2S3", "space_group": "Amm2", "share_of_atoms": 0.273, "formation_energy_eV_per_atom": -1.242, "structure_is_from": "the Materials Project"}, {"formula": "Ba4US6", "space_group": "R-3c", "share_of_atoms": 0.25, "formation_energy_eV_per_atom": -2.307, "structure_is_by_analogy": true}], "energy_above_that_mixture_meV_per_atom": -23}, "structure": {"cell": {"a": 12.07, "c": 13.343}, "sites": [["Ba", "18e", 0.3788, 0, 0.25], ["Fe", "6b", 0, 0, 0], ["U", "6a", 0, 0, 0.25], ["S", "36f", 0.026, 0.1794, 0.3852]], "relaxed_in": "r²SCAN+rVV10", "before_relaxation": {"source": "a calculated one from the Materials Project", "space_group": "R-3c", "cell": {"a": 12.204, "c": 13.364}, "sites": [["Ba", "18e", 0.3826, 0, 0.25], ["Fe", "6b", 0, 0, 0], ["U", "6a", 0, 0, 0.25], ["S", "36f", 0.0299, 0.1797, 0.3828]]}}, "notes_on_the_results": {"notes": ["Through its 8 S, Ba shares faces with 4 Ba and 2 Fe, edges with 4 Ba and 3 U, and corners with 4 Ba, 2 Fe and 2 U. Through its 6 S, Fe shares faces with 6 Ba and 2 U, and corners with 6 Ba. Through its 6 S, U shares faces with 2 Fe, edges with 9 Ba, and corners with 6 Ba.", "The formation energy is relative to bcc Ba, ferromagnetic bcc Fe, α-U and orthorhombic S₈.", "The relaxed crystal is itself among the listed phases, one from the Materials Project, and the Materials Project or the COD lists a sample in its space group.", "The magnetic order is undecided, since the lowest states are too close to rank with confidence.", "The gap depends on the order: in r²SCAN+rVV10 and on the same k-points, another state, with a net moment of 2.0 μB per formula unit, has a gap that is 0.09 eV narrower.", "In its magnetic order, a distortion shifts atoms by up to 0.03 Å, which is averaged out in the structure that is given. Before that averaging, U has 6 S (2 at 2.69, 2 at 2.72 and 2 at 2.73 Å).", "Spin–orbit coupling changes the gap by at most a third, and on average narrows the direct gaps by under a third of the least one, so the bands are taken not to be inverted by it. Its band edges weren't searched for again with spin–orbit coupling, so its gap with that may be too wide."]}, "run_times": {"relaxation_and_ground_state": ["r²SCAN+rVV10 single point (22 atoms, 3×3×3 k-mesh, spin-polarised): 78 s on 4 vCPUs (AMD EPYC).", "r²SCAN+rVV10 single point, 23 runs: from 17 s (22 atoms, 108 k-points, light settings) to 25 min (44 atoms, 54 k-points, spin-polarised, light settings) on 16 vCPUs (AMD EPYC), summing to 98 min.", "r²SCAN+rVV10 relaxation, 4 runs (spin-polarised): from 3.0 min (22 atoms, 108 k-points, 6 steps) to 11 min (22 atoms, 36 k-points, 11 steps) on 16 vCPUs (AMD EPYC), summing to 32 min.", "r²SCAN+rVV10 single point with band energies, 3 runs (44 atoms, spin-polarised): from 2.7 min (12 k-points, bands at 14 k-points) to 7.2 min (45 k-points, bands at 57 k-points) on 16 vCPUs (AMD EPYC), summing to 14 min.", "r²SCAN+rVV10+SOC single point with band energies (44 atoms, 12 k-points, bands at 14 k-points): 47 min on 16 vCPUs (AMD EPYC).", "Together these used 51 vCPU-hours."]}}